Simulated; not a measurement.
{"formula": "HfTiCAs", "space_group": "P6_3mc", "property": "orbital make-up of the electronic states", "method": {"name": "r²SCAN, with Löwdin's projections of the states", "program": "our DFT code", "known_error": "In our tests on 61 crystals, our DFT code and VASP agreed within 0.05 eV on a centre and 1 point on a share nine times in ten, but another choice of orbitals often changes a share by 10 to 60% of itself, and typically moves a centre by 0.1 eV, or by 0.3 for an early metal's d and 0.7 for a metal's p."}, "notes": ["Our DFT code projects the states on free atoms' orbitals, made orthogonal by Löwdin's method, and our own script averages over energy, so counts and shares are approximate.", "A shell's centre is the mean energy of the middle 80% of its filled states, over all its element's atoms, and its marks are the means around their 10% and 90% points. Its count includes its share of the bonds, so a formally empty shell has one too.", "Energies are from the Fermi level, and states are counted down to −17 eV. A shell may have gaps between its marks, so its centre is a mean and needn't be a level. Weight in a distant band can pull a mark far out, and the centre too.", "Densities of states are of both spins, and are converged to about 5%, except beside narrow peaks and in dips. Those at the Fermi level are averaged over about 0.1 eV, so beside a steep edge they take in its tail.", "The rest of the states lies in shells that aren't named, such as most elements' outer s, or in no orbital, as between the atoms. Most metals' empty p shells aren't projected on, so their neighbours' counts and shares take in part of that weight.", "These states are calculated without spin–orbit coupling, which would split Hf 5d."], "values": {"filled_shells": {"Hf 5d": {"electrons_per_atom": 3.0, "centre_eV": null, "lower_mark_eV": null, "upper_mark_eV": -0.6}, "Ti 3d": {"electrons_per_atom": 2.8, "centre_eV": -2.48, "lower_mark_eV": null, "upper_mark_eV": -0.3}, "C 2p": {"electrons_per_atom": 3.4, "centre_eV": -3.32, "lower_mark_eV": -5.1, "upper_mark_eV": -2.2}, "As 4s": {"electrons_per_atom": 1.5, "centre_eV": -11.19, "lower_mark_eV": -12.5, "upper_mark_eV": -8.4}, "As 4p": {"electrons_per_atom": 3.7, "centre_eV": -3.21, "lower_mark_eV": -5.4, "upper_mark_eV": -0.9}}, "states_at_the_fermi_level_per_eV_per_atom": 0.62, "mean_states_per_eV_per_atom_in_ranges_from_the_fermi_level": {"−1.5 to 0 eV": 0.38, "−0.3 to 0 eV": 0.59, "0 to 0.3 eV": 0.48, "0 to 1.5 eV": 0.34}, "shares_at_the_fermi_level_percent": {"Ti 3d": 48, "Hf 5d": 31, "As 4p": 13, "C 2p": 5, "the rest": 3}, "states_at_the_fermi_level_per_eV_per_atom_of_its_element": {"Hf 5d": 0.76, "Ti 3d": 1.18, "C 2p": 0.12, "As 4s": 0.012, "As 4p": 0.33}}, "structure": {"cell": {"a": 3.346, "c": 12.043}, "sites": [["Hf", "2b", "1/3", "2/3", 0], ["Ti", "2b", "1/3", "2/3", 0.3031], ["C", "2a", 0, 0, 0.3978], ["As", "2b", "1/3", "2/3", 0.6593]], "relaxed_in": "r²SCAN", "starting_structure": "a calculated one from the Open Quantum Materials Database"}, "ground_state": {"method": "r²SCAN", "program": "our DFT code", "energy_above_hull_meV_per_atom": 44, "magnetic_order": "none"}, "notes_on_the_results": {"notes": ["Part of Hf 5d lies far down, among the s bands, which pull its lower mark down to −10.0 eV, and can pull its centre too, which comes out at −3.61 eV, so neither is given as a value.", "Part of Ti 3d lies far down, among the s bands, which pull its lower mark down to −6.9 eV, so that isn't given as a value.", "Within 1.5 eV of the Fermi level the density of states, per eV and atom and averaged over about 0.1 eV, is highest (0.63) at −0.05 eV. It stays above half of that from −0.68 to +0.38 eV. Within 1.5 eV of the Fermi level it is lowest (0.17) at +0.70 eV."]}, "run_times": {"this_property": ["Our DFT code, r²SCAN single point with density of states (8 atoms, 432 k-points, 3,174-point k-mesh for the density of states): 70 s on 4 vCPUs (AMD EPYC)."]}}